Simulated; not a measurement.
{"formula": "Ce4Sb3", "space_group": "I-43d", "property": "orbital make-up of the electronic states", "method": {"name": "r²SCAN+rVV10, with Löwdin's projections of the states", "program": "our DFT code", "known_error": "In our tests on 61 crystals, our DFT code and VASP agreed within 0.05 eV on a centre and 1 point on a share nine times in ten, but another choice of orbitals often changes a share by 10 to 60% of itself, and typically moves a centre by 0.1 eV, or by 0.3 for an early metal's d and 0.7 for a metal's p."}, "notes": ["Our DFT code projects the states on free atoms' orbitals, made orthogonal by Löwdin's method, and our own script averages over energy, so counts and shares are approximate.", "A shell's centre is the mean energy of the middle 80% of its filled states, over all its element's atoms, and its marks are the means around their 10% and 90% points. Its count includes its share of the bonds, so a formally empty shell has one too.", "Energies are from the Fermi level, and states are counted down to −12 eV, or −17 for Ce 5d, Sb 5s and Sb 5p. A shell may have gaps between its marks, so its centre is a mean and needn't be a level. Weight in a distant band can pull a mark far out, and the centre too.", "Densities of states are of both spins, and are converged to about 5%, except beside narrow peaks and in dips. Those at the Fermi level are averaged over about 0.1 eV, so beside a steep edge they take in its tail.", "The rest of the states lies in shells that aren't named, such as most elements' outer s, or in no orbital, as between the atoms. Most metals' empty p shells aren't projected on, so their neighbours' counts and shares take in part of that weight.", "The d shell of Ce is wide enough to take in part of the neighbours' states, so its weight in the filled states and at the Fermi level can be too high.", "These states are calculated without spin–orbit coupling, which would split Ce 4f and Sb 5p.", "The remaining notes are on the crystal's structure and ground state.", "r²SCAN leaves the 4f electron of trivalent Ce at the Fermi level, which can make an insulator a metal. A partly filled 4f shell has several states in r²SCAN, and a calculation can end in one that is up to 0.1 eV per atom above the lowest.", "r²SCAN+rVV10 can give a metal moments that are too large, or that the real one lacks, and can choose the wrong order."], "caution": "The crystal's structure or ground state is in some doubt; see the notes after the results.", "values": {"filled_shells": {"Ce 5d": {"electrons_per_atom": 2.1, "centre_eV": -2.25, "lower_mark_eV": null, "upper_mark_eV": -0.4}, "Ce 4f": {"electrons_per_atom": 1.2, "centre_eV": -0.59, "lower_mark_eV": -1.5, "upper_mark_eV": -0.4}, "Sb 5s": {"electrons_per_atom": 1.5, "centre_eV": -9.37, "lower_mark_eV": -9.7, "upper_mark_eV": -9.0}, "Sb 5p": {"electrons_per_atom": 3.6, "centre_eV": -2.62, "lower_mark_eV": -3.7, "upper_mark_eV": -1.8}}, "states_at_the_fermi_level_per_eV_per_atom": 0.45, "mean_states_per_eV_per_atom_in_ranges_from_the_fermi_level": {"−1.5 to 0 eV": 0.69, "−0.3 to 0 eV": 0.45, "0 to 0.3 eV": 1.57, "0 to 1.5 eV": 3.63}, "shares_at_the_fermi_level_percent": {"Ce 5d": 58, "Ce 4f": 34, "Sb 5p": 3, "the rest": 4}, "states_at_the_fermi_level_per_eV_per_atom_of_its_element": {"Ce 5d": 0.45, "Ce 4f": 0.27, "Sb 5s": 0.005, "Sb 5p": 0.035}}, "structure": {"cell": {"a": 9.579}, "sites": [["Ce", "16c", 0.0721, 0.0721, 0.0721], ["Sb", "12a", 0.375, 0, 0.25]], "relaxed_in": "r²SCAN+rVV10", "starting_structure": "a calculated one from the Materials Project"}, "ground_state": {"method": "r²SCAN+rVV10", "program": "our DFT code", "energy_above_hull_meV_per_atom": 0, "magnetic_order": "ferromagnetic", "kind_of_order_is_decided_in_this_method": false}, "notes_on_the_results": {"notes": ["Part of Ce 5d lies far down, among the s bands, which pull its lower mark down to −6.7 eV, so that isn't given as a value.", "Within 1.5 eV of the Fermi level the density of states, per eV and atom and averaged over about 0.1 eV, is highest (9.20) at +1.40 eV. Within 1.5 eV of the Fermi level it is lowest (0.009) at −1.05 eV.", "The remaining notes are on the crystal's structure and ground state.", "The magnetic order is undecided, since the states that were compared may fill their orbitals differently."]}, "run_times": {"this_property": ["Our DFT code, r²SCAN+rVV10 single point with density of states (14 atoms, 6×6×6 k-mesh, 10×10×10 k-mesh for the density of states, spin-polarised): 6.5 min on 16 vCPUs (AMD EPYC)."]}}